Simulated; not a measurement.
{"material": "amorphous In₅₅Ga₁₇Zn₁₇Si₁₁ oxide", "nominal_atomic_percent": {"Ga": 6.88, "In": 22.27, "O": 59.51, "Si": 4.45, "Zn": 6.88}, "how_its_cells_were_made": "The learned potential PET-MAD-S 1.6 cooled 6 melts of about 102 atoms (starting temperature 3100 to 3400 K) at 68 to 76 K/ps, with its pressure corrected to DFT's, to 45% of their starting temperature, and then to 300 K in a few ps. VASP, in r²SCAN+rVV10 without spin, then relaxed each glass's atoms and volume at 0 K. Springs kept the hot anions from pairing. So fast a quench leaves more disorder than a real glass has, and the composition may really crystallise or unmix.", "cell": "Number 6 of 6. One cell's values scatter about the glass's.", "atoms_in_the_cell": {"Ga": 7, "In": 23, "O": 60, "Si": 4, "Zn": 7}, "structure": {"method": "A learned potential's quench, last relaxed in r²SCAN+rVV10 by our DFT code.", "cubic_cell_side_angstrom": 10.831, "positions_angstrom": {"Ga": [[9.6, 5.74, 1.11], [5.45, 0.21, 3.69], [7.09, 4.01, 3.78], [9.54, 0.05, 0.0], [3.12, 3.12, 4.34], [6.17, 1.98, 6.06], [3.2, 0.3, 6.09]], "In": [[1.41, 8.04, 4.98], [2.9, 1.13, 1.78], [4.71, 3.99, 7.6], [8.31, 1.43, 2.93], [3.22, 10.17, 9.37], [6.74, 7.11, 1.36], [8.98, 1.78, 8.12], [4.98, 4.12, 1.53], [1.82, 5.52, 7.62], [0.33, 0.62, 4.49], [4.23, 6.57, 10.27], [10.72, 4.5, 4.44], [0.44, 10.27, 7.66], [8.38, 10.06, 5.73], [5.98, 10.61, 8.02], [4.42, 7.74, 7.31], [3.84, 8.43, 2.22], [1.72, 5.24, 1.73], [4.04, 5.91, 4.54], [1.19, 2.47, 7.09], [2.25, 2.76, 9.98], [0.69, 7.6, 9.87], [9.53, 7.23, 6.94]], "O": [[10.6, 6.65, 5.05], [10.03, 0.34, 9.12], [2.12, 4.63, 3.74], [6.58, 3.82, 6.55], [7.52, 2.3, 9.56], [7.93, 5.96, 7.38], [8.42, 4.71, 4.95], [7.5, 7.45, 10.15], [3.64, 5.9, 1.4], [1.09, 0.21, 2.47], [4.28, 9.88, 7.06], [8.57, 6.79, 2.18], [2.75, 3.66, 8.14], [9.38, 1.58, 1.03], [10.28, 2.44, 3.74], [8.88, 4.86, 10.47], [4.33, 8.37, 9.22], [4.05, 4.11, 5.6], [0.81, 4.28, 6.25], [10.44, 1.1, 6.54], [9.1, 3.69, 7.35], [10.15, 9.09, 6.32], [1.61, 9.0, 8.72], [5.19, 1.91, 7.71], [0.36, 6.54, 0.73], [10.79, 6.19, 8.27], [2.32, 6.15, 9.57], [5.25, 8.44, 0.74], [2.95, 7.43, 3.73], [7.44, 3.37, 2.07], [4.71, 1.1, 5.18], [2.46, 0.79, 10.64], [2.12, 1.8, 5.15], [5.18, 5.84, 8.4], [8.04, 7.94, 4.99], [2.29, 0.74, 7.75], [6.03, 5.48, 0.23], [7.0, 2.24, 4.42], [9.65, 8.39, 8.97], [9.23, 10.7, 3.98], [5.92, 7.84, 3.17], [7.92, 9.98, 10.46], [6.31, 9.77, 4.9], [2.76, 6.87, 6.34], [7.37, 9.06, 7.96], [10.48, 4.65, 2.33], [1.75, 10.04, 5.48], [1.69, 3.15, 1.13], [4.33, 3.14, 10.62], [2.11, 8.91, 1.11], [3.97, 10.45, 2.8], [0.31, 2.93, 9.04], [0.31, 8.62, 3.18], [6.62, 0.33, 2.26], [4.01, 2.59, 2.79], [5.63, 5.02, 3.37], [5.5, 7.22, 5.62], [7.48, 0.79, 6.85], [5.21, 0.16, 9.91], [10.47, 9.52, 0.76]], "Si": [[8.01, 4.56, 6.54], [0.8, 9.5, 1.88], [6.44, 8.14, 4.65], [8.13, 8.73, 9.39]], "Zn": [[8.16, 3.14, 0.3], [5.63, 2.09, 9.75], [10.82, 2.66, 1.87], [10.08, 4.53, 8.96], [9.5, 7.64, 3.64], [7.07, 5.78, 9.3], [6.14, 10.21, 0.63]]}}, "density": {"method": "The volume that VASP's r²SCAN+rVV10 gave after the learned potential's quench.", "known_error": "It was 4% from the measured density (root mean square) in 45 oxide glasses and dense films.", "g_per_cm3": 6.09}, "thermal_conductivity": {"method": "Calculated by the harmonic theory of Allen and Feldman, in r²SCAN+rVV10 without spin, by our plane-wave PAW DFT code. That relaxed the cell's atoms again at its volume, to 0.003 eV/Å, and found its force constants by perturbation theory, at 500 eV and Γ. They were interpolated to 4×4×4 wavevectors, with the long-ranged forces of the Born charges. A mode's diffusivity sums its couplings to the others by the heat flux, and we gave that sum's delta function a Gaussian's standard deviation of 1 meV, which is four spacings of the lower half of the modes. The modes have Bose–Einstein statistics, and the structure is frozen at every temperature. Anharmonicity, the long free paths of sound waves, any electrons' heat and a film's interfaces are left out.", "known_error": "It usually reads low, and it failed its check on films. For about 55 bulk oxide glasses at room temperature, it gave a median 0.8 of the measured value, and 0.65 to 1.1 for eight in ten. About a quarter of those were measured as diffusivities, which we multiplied by our own heat capacities. For 19 oxide and nitride films the median was 0.8 too, but that range was 0.5 to 1.6, and it predicted the changes between one laboratory's films no better than assuming none. In–Zn and In–Ga–Zn oxides read 0.45 to 0.75, and no oxide of Hf or Zr could be checked. Other temperatures are nearly unchecked, and the cold values can be much lower still, as Si₃N₄'s was at 100 K.", "at_300_k_w_per_m_k": 0.736, "along_x_y_and_z_at_300_k_w_per_m_k": [0.716, 0.729, 0.762], "by_temperature_w_per_m_k": {"100 K": 0.443, "150 K": 0.566, "200 K": 0.645, "250 K": 0.699, "300 K": 0.736, "400 K": 0.78, "500 K": 0.804, "600 K": 0.819}}, "dielectric_response": {"method": "Perturbation theory in r²SCAN+rVV10 by our DFT code, on a shifted 2×2×2 mesh, with the ions' part from the harmonic modes at Γ. One soft mode can dominate that part in a cell.", "known_error": "These weren't themselves checked against measurements. In 356 oxide cells both constants were a median 2% above those of a method in VASP, whose static constant erred by about 25% against measured oxides. That one was 1.6 to 1.8 times too high for five of nine films with much La or Zr, and only 0.4 to 0.6 of the four highest measured constants, those of Nb₂O₅, SrTa₂O₆, LaLuO₃ and a bismuth borate.", "electronic_dielectric_constant": 4.04, "static_dielectric_constant": 15.4, "mean_born_charges_e": {"Ga": 2.94, "In": 3.24, "O": -2.06, "Si": 3.29, "Zn": 2.14}}, "run_times": ["r²SCAN+rVV10 relaxation, perturbation theory with a field and Allen–Feldman sums in our DFT code (101 atoms): 547 s on 16 vCPUs (AMD EPYC)."]}